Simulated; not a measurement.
{"formula": "Bi4SnSe7", "space_group": "P-3m1", "property": "Mössbauer parameters", "of": {"nucleus": "119Sn"}, "method": {"name": "r²SCAN+rVV10", "program": "dft", "known_error": "In our tests its isomer shifts missed 27 measured ones by 0.12 mm/s on average, and its splittings were typically a quarter off, and too large for tin(II)."}, "notes": ["The parameters are for atoms at rest. Velocities are for the γ ray of 23.87 keV. The splitting has the sign of eQVzz, for the excited level's tabulated quadrupole moment Q of −132 mb (Stone, IAEA, INDC(NDS)-0833, 2021).", "The isomer shift is against CaSnO₃ or SnO₂, from the density at the nucleus by a straight line that is fitted to the measured shifts of 27 sites. How well it ranks similar crystals hasn't been tested.", "Spin–orbit coupling is left out, which can move the gradients at and beside Bi and Sn. In our tests it moved some heavy elements' by next to nothing, and Bi's in Bi₂Se₃ by over half.", "The remaining notes are on the crystal's structure and ground state.", "Without spin–orbit coupling, the gap in r²SCAN+rVV10 of a compound of Pb, Bi or Po can be far wider than the real one, as it is in PbTe and Bi₂Te₃.", "With spin–orbit coupling a gap in r²SCAN+rVV10 is usually too narrow, so it needn't be nearer the real one than the gap without."], "values": {"sites": {"Sn": {"isomer_shift_mm_per_s": 3.74, "quadrupole_splitting_mm_per_s": 0.01, "Vzz_1e21_V_per_m2": -0.086, "asymmetry": 0, "Vzz_axis": "along c"}}}, "structure": {"cell": {"a": 4.157, "c": 23.003}, "sites": [["Bi", "2d", "1/3", "2/3", 0.1612], ["Bi", "2d", "1/3", "2/3", 0.4162], ["Sn", "1a", 0, 0, 0], ["Se", "1b", 0, 0, 0.5], ["Se", "2c", 0, 0, 0.2281], ["Se", "2d", "1/3", "2/3", 0.6511], ["Se", "2d", "1/3", "2/3", 0.9236]], "relaxed_in": "r²SCAN+rVV10", "starting_structure": "a calculated one from the Alexandria database"}, "ground_state": {"method": "r²SCAN+rVV10", "program": "dft", "energy_above_hull_meV_per_atom": 6, "magnetic_order": "none"}, "notes_on_the_results": {"notes": ["By Löwdin's projections, Sn's valence shell holds 1.88 s and 1.73 p electrons, of which the p orbital along the axis of Vzz holds 0.59 electrons, and the two across it 0.57 each on average. These counts move charge from anions to cations, so they compare only between sites with like neighbours, and to about 0.03 electron. In our tests an imbalance of under 0.2 electron followed the gradient poorly. In a few test crystals an s electron was worth about +3.6 mm/s of shift, and a p electron −0.4."]}, "run_times": {"this_property": ["r²SCAN+rVV10 single point with electric field gradients (12 atoms, 144 k-points): 28 s on 4 vCPUs (AMD EPYC).", "r²SCAN+rVV10 single point (12 atoms, 144 k-points): 32 s on 4 vCPUs (AMD EPYC).", "Together these used 4.0 vCPU-minutes."]}}